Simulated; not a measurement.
{"formula": "Li2TlPuCl8", "space_group": "Cmmm", "property": "effective masses", "method": {"name": "r²SCAN+rVV10 without spin–orbit coupling or phonons, as the bare bands' conductivity masses, averaged over each edge's carriers at 300 K", "program": "The DFT code and BoltzTraP2 26.3.1"}, "notes": ["A carrier's mass is the harmonic mean over directions.", "The distance to the next band is the least at one k-point, among the states within 0.1 eV of the edge.", "A density-of-states mass is that of one band with both spins which would hold as many carriers.", "The moments are held in their order, which a real crystal may have lost at 300 K. Another order, even of nearly the same energy, can halve or double a heavy mass.", "Values are capped at 50 mₑ. A heavier mass is only rough, and the interpolation's noise can make it far too light.", "In reality an actinide's 5f bands are much changed by spin–orbit coupling and by correlation, which are left out, so the figures for any edge that is made of them are only a rough guide.", "Coordinates of k are in the reciprocal axes of the conventional cell.", "The remaining notes are on the crystal's structure and ground state.", "A partly filled 5f shell has several states in r²SCAN, and a calculation can end in one that is up to 0.1 eV per atom above the lowest, with another gap and another ranking of the magnetic orders.", "r²SCAN puts the filled 5f levels of plutonium too high and the empty ones too low, so the real gap may be much wider than r²SCAN's, as it was by 1.5 to 2 eV in our tests of three dioxides.", "With spin–orbit coupling a gap in r²SCAN+rVV10 is usually too narrow, so it needn't be nearer the real one than the gap without.", "r²SCAN+rVV10 can choose the wrong magnetic order, or give one to a crystal that really has none."], "caution": "Some of these results are doubtful; see the notes after them.", "values": {"electron_mass_mₑ": 0.61, "electron_masses_by_direction_mₑ": {"along a": 0.41, "along c": 0.5, "along b": 2.1}, "electron_density_of_states_mass_mₑ": 0.47, "effective_density_of_conduction_states_at_300_K_per_cm3": 8.1e+18, "conduction_bottom_at": "Γ", "distance_to_the_next_conduction_band_of_its_spin_eV": 0.89, "distance_to_the_conduction_bottom_of_the_other_spin_eV": 0.07, "hole_mass_mₑ": "over 50", "hole_masses_by_direction_mₑ": {"along b": "over 50", "along a": "over 50", "along c": "over 50"}, "hole_density_of_states_mass_mₑ": 21, "effective_density_of_valence_states_at_300_K_per_cm3": 2.5e+21, "valence_top_at": "zone-boundary point k = (0, 0, 0.5)", "distance_to_the_next_valence_band_of_its_spin_eV": 0.1, "distance_to_the_valence_top_of_the_other_spin_eV": 2.0}, "structure": {"cell": {"a": 8.431, "b": 8.659, "c": 8.161}, "sites": [["Li", "4k", 0, 0, 0.2563], ["Tl", "2b", 0.5, 0, 0], ["Pu", "2c", 0.5, 0, 0.5], ["Cl", "4g", 0.2018, 0, 0], ["Cl", "4h", 0.1866, 0, 0.5], ["Cl", "8n", 0, 0.2934, 0.2433]], "relaxed_in": "r²SCAN+rVV10", "starting_structure": "a calculated one from the Alexandria database"}, "ground_state": {"method": "r²SCAN+rVV10", "program": "dft", "energy_above_hull_meV_per_atom": 67, "magnetic_order": "ferromagnetic", "kind_of_order_is_decided_in_this_method": false}, "notes_on_the_results": {"notes": ["Spin–orbit coupling, which is left out, takes much of r²SCAN+rVV10's gap, so the real masses may be far from these, and even several times lighter.", "The valence band comes within 0.02 eV of its top at Γ too.", "Holes, whose edge lies at the zone-boundary point k = (0, 0, 0.5): 400 mₑ along b, 630 along a and 4600 along c, with a harmonic mean of 690. Their band comes within 0.02 eV of that edge at Γ, where the gap counts as direct. Their density-of-states mass, that of one band with both spins which would hold as many carriers as all their valleys do, is 21.2 mₑ. At the edge's own wavevector, the next band of its spin lies 0.12 eV lower. Among the states within 0.1 eV of the edge, that vertical distance falls to about 0.10 eV. The other spin's edge lies about 2.00 eV lower.", "The gap of these bands, 0.12 eV, is well under HSE06's, 1.83, so their edges may be other states than the real ones, or have other shapes.", "The remaining notes are on the crystal's structure and ground state.", "The ground state's moments on plutonium are the spins alone, without the orbital moments that spin–orbit coupling brings. The real moments on plutonium, and their order, may be quite different, or they may vanish.", "The magnetic order is undecided, since the lowest states are too close to rank with confidence.", "The magnetic order is in doubt, since the runs that ranked the orders may have filled the orbitals differently."], "on_the_method": {"known_error": "We have no test on magnets or on bands as narrow as its holes', whose masses depend strongly on the functional, and whose real carriers often hop as small polarons."}}, "run_times": {"this_property": ["r²SCAN+rVV10 single point with band energies, 6 runs (12 atoms, 300 k-points, spin-polarised): from 45 s (bands at 50 k-points) to 1.8 min (bands at 181 k-points) on 16 vCPUs (Intel Xeon), summing to 7.8 min.", "BoltzTraP2, band interpolation and Boltzmann transport (12 atoms, 6 bands, 494 irreducible k-points): 17 s on 4 vCPUs (AMD EPYC).", "Together these used 2.1 vCPU-hours."]}}